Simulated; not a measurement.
{"formula": "ScAuSn", "space_group": "F-43m", "property": "point defect", "of": {"defect": "Ba on Au's site"}, "method": {"name": "HSE06 supercell at one k-point, with the atoms held where r²SCAN left them after a search in PBEsol, and corrected for its size", "program": "VASP 6.6.1, with our DFT code for the band gap and the permittivities, our DFT code for the step to the valence-band top, and pydefect 0.10.1 for the correction", "known_error": "Twenty donors' levels were 0.13 eV from measured ones on average, but the eight deeper than 0.1 eV were 0.3 off and the worst 1.2. Any check of this hybrid's levels against measurement, here or in the notes, used r²SCAN's step from the supercell's highest filled level to the valence-band top. None was repeated with the hybrid's own step, which is used here. That step is calculated in our DFT code, and is taken to be the same in VASP."}, "notes": ["Only the nearest neighbours are listed, so longer bonds may be left out.", "The remaining notes are on the crystal's structure and ground state.", "In an intermetallic compound, boride, carbide or silicide of a transition metal, the gap in r²SCAN can be too wide as well as too narrow.", "With spin–orbit coupling a gap in r²SCAN is usually too narrow, so it needn't be nearer the real one than the gap without."], "caution": "Some of these results are doubtful; see the notes after them.", "values": {"host_band_gap_eV": 0.31, "stable_charges": [1, 0], "further_charges_may_be_stable": true, "transition_levels": [{"charges": "+1/0", "above_valence_band_eV": null, "below_conduction_band_eV": null}]}, "structure": {"cell": {"a": 6.464}, "sites": [["Sc", "4a", 0, 0, 0], ["Au", "4c", 0.25, 0.25, 0.25], ["Sn", "4b", 0.5, 0.5, 0.5]], "relaxed_in": "r²SCAN", "starting_structure": "a measured one from the Crystallography Open Database"}, "ground_state": {"method": "r²SCAN", "program": "our DFT code", "energy_above_hull_meV_per_atom": 0, "magnetic_order": "none"}, "notes_on_the_results": {"notes": ["Charges from +1 to −1 were calculated, in a supercell of 48 atoms whose images lie 11.2 Å apart. There, at one mean-value k-point, away from Γ, VASP relaxed 16 defect structures with PBEsol, and then, with r²SCAN, the best at each charge that the defect held. A relaxation stops, often at its first step in the second functional, once it is predicted to gain under 4 meV more in the first or 8 meV in the second, and that gain is counted. One that runs out of steps may have up to 50 meV left. The size correction (after Kumagai and Oba) uses a static permittivity of 19.9.", "VASP then ran HSE06 on three of the defect's structures and on the perfect cell, with the atoms held. Those are the states that were stable in r²SCAN or might become so, and the hybrid hasn't tested any other charge. The valence-band top is the perfect cell's highest level, moved by HSE06's own step from its k-point to the true top, and the gap of 0.3 eV is HSE06's by our DFT code. These values leave out spin–orbit coupling, which narrows the ground state's gap by 0.14 eV. The step from the perfect cell's highest filled level to the valence-band top is 0.42 eV, by two HSE06 runs in our DFT code on r²SCAN's structures: the perfect supercell at its one k-point, and the crystal's own cell on a k-mesh. Having only one k-point shifts that level, usually downwards through the exact exchange, and counting the step from it cancels that error.", "A carrier is widely spread in the hybrid. In so small a cell its exchange with itself and the size correction then make its level too deep, so that isn't settled.", "A charge of −1 isn't counted, since its last carriers are probably the band's own, which only so small a cell holds near the defect.", "As the Fermi level rises through the gap, the defect's charge seems to go from +1 to 0, then −1. (+1/0) isn't settled, and came out 0.09 eV above the valence-band top and 0.22 eV below the conduction-band bottom. (0/−1) isn't settled, and came out 0.29 eV above the valence-band top and 0.02 eV below the conduction-band bottom.", "Counting from the valence-band top, the study from r²SCAN's energies, in the same gap, has (+1/0) at 0.09 eV.", "At a charge of +1, it has 3 Sc at 2.94 to 3.34 Å, 3 Sn at 3.19 to 3.51 Å and 2 Au at 3.32 to 3.38 Å, where Au had 4 Sc at 2.80 Å and 4 Sn at 2.80 Å (of which 1 Sc is now 4.05 Å away and 1 Sn is now 3.65 Å away), and lies 1.5 Å off the site, and one Sn atom has moved 1.8 Å away from the defect's site, and two Sn have formed a bond of 3.27 Å. At a charge of 0, with one unpaired electron and 62% of the atoms' spin on three Sc and one Ba, it has 3 Sc at 2.95 to 3.19 Å, 4 Sn at 3.21 to 3.48 Å and 3 Au at 3.42 to 3.57 Å, where Au had 4 Sc at 2.80 Å and 4 Sn at 2.80 Å (of which 1 Sc is now 4.09 Å away), and lies 1.5 Å off the site, and one Sn atom has moved 1.9 Å away from the defect's site, and two Sn have formed a bond of 3.24 Å. At a charge of −1, it has 3 Sc at 2.93 to 3.13 Å, 4 Sn at 3.22 to 3.39 Å and 3 Au at 3.48 to 3.58 Å, where Au had 4 Sc at 2.80 Å and 4 Sn at 2.80 Å (of which 1 Sc is now 3.97 Å away), and lies 1.4 Å off the site, and one Sn atom has moved 1.8 Å away from the defect's site, and two Sn have formed a bond of 3.28 Å.", "At a charge of −1 a carrier has a wide orbital, which in so small a cell gains up to 0.12 eV too much by exchange with itself, so it may be bound that much less.", "At a charge of −1 the extra electrons spread widely from each of the search's usual starting structures that settled in PBEsol, whose conduction band lies too low. So three distorted starting structures were relaxed again at a k-point where that band lies 0.54 eV higher. None gave a settled structure with those electrons localised in the gap. A DX centre isn't ruled out."]}, "run_times": {"this_property": ["Our DFT code, r²SCAN single point (3 atoms, 5×5×5 k-mesh): 7 s on 4 vCPUs (AMD EPYC).", "Our DFT code, HSE06 single point with band energies (3 atoms, 6×6×6 k-mesh, bands at 1 k-point): 11 s on 16 vCPUs (AMD EPYC).", "Our DFT code, r²SCAN single point with band energies (3 atoms, 7×7×7 k-mesh, bands at 4 k-points): 8 s on 4 vCPUs (AMD EPYC).", "Our DFT code, r²SCAN DFPT Γ-point phonons, permittivity and Born charges with their ground state (3 atoms, 7×7×7 k-mesh, further k-points of its own for the field's response): 19 s on 4 vCPUs (AMD EPYC).", "pydefect, finite-size charge corrections, 14 runs: 2 to 3 s each on 4 vCPUs (AMD EPYC), summing to 30 s.", "Our DFT code, HSE06 single point of the perfect supercell for the step to the valence-band top (48 atoms, 1 k-point): 29 s on 16 vCPUs (Intel Xeon).", "Our DFT code, HSE06 single point with band edges for the step to the valence-band top (3 atoms, 392 k-points): 18 s on 16 vCPUs (Intel Xeon).", "Its runs, timed or not, include those on the perfect crystal, and the semilocal search for the defect's structures."]}}